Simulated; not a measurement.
{"formula": "La3NiRh2InSn2", "space_group": "Amm2", "property": "optical response and colour of a metal", "method": {"name": "r²SCAN", "program": "dft", "known_error": "In our tests on 21 metals, its reflectance near 633 nm missed the measured one by 4 percentage points in the median, but by 19 to 28 in copper, TiN and AuAl₂, and in an earlier test by 38 in VN."}, "notes": ["The spectrum is that of independent particles, without local fields or spin–orbit coupling. The free electrons' damping isn't calculated, but taken as 0.1 eV. The transitions between bands are smeared by 0.1 eV, and their lifetimes, which would smooth peaks and dips, are left out.", "A reflectance is a flat surface's at normal incidence, and the colour is that of its mirror reflection in daylight. They and ε are means over polarisations. The film is free-standing and has that mean ε, and the sunlight is AM1.5G. The sphere is far smaller than the wavelength, and a value for a range is a mean over photon energy.", "r²SCAN misplaces the f levels of La, so the transitions from or to them are unreliable.", "The lowest plasmon is taken as the first energy at which ε₁ rises through zero with an ε₂ under 2, or under 5 if that zero is sharp. The strongest peak of energy loss can lie far higher. Over 8 eV ε₁ often grazes zero, so the plasmon can be many eV wide, and another zero could have counted. Its energy hasn't been tested against measurement."], "values": {"unscreened_plasma_energy_of_free_electrons_eV": 2.87, "least_unscreened_plasma_energy_over_polarisations_eV": 2.4, "polarisation_of_plasmon_and_onset": "along a", "lowest_plasmon_eV": 13.01, "interband_onset_eV": null, "reflectance_percent": {"450 nm": 50, "550 nm": 53, "633 nm": 55, "650 nm": 56}, "permittivity_at_633_nm": {"ε1": 0.75, "ε2": 22}, "interband_ε2": {"0.5 eV": 40, "0.75 eV": 30, "1 eV": 25, "1.25 eV": 24, "1.5 eV": 28, "2 eV": 21, "3 eV": 14, "5 eV": 8.3}, "colour_CIELAB": {"L*": 77, "a*": 1, "b*": 3, "C*": 3}, "sunlight_absorbed_by_an_opaque_piece_percent": 46, "daylight_through_a_10_nm_film_percent": 23, "width_of_hyperbolic_range_eV": 0.0, "absorption_of_a_small_sphere_in_water_um2_per_um3": {"400 to 700 nm": 14, "700 to 1350 nm": 4.5}, "mean_interband_ε2_from_800_to_2500_nm": 28}, "structure": {"cell": {"a": 4.174, "b": 12.989, "c": 7.541}, "sites": [["La", "2a", 0, 0, 0], ["La", "4d", 0, 0.2089, 0.3763], ["Ni", "2a", 0, 0, 0.594], ["Rh", "4e", 0.5, 0.1688, 0.0783], ["In", "2b", 0.5, 0, 0.3439], ["Sn", "4e", 0.5, 0.119, 0.7017]], "relaxed_in": "r²SCAN", "starting_structure": "a calculated one from the Open Quantum Materials Database"}, "ground_state": {"method": "r²SCAN", "program": "dft", "energy_above_hull_meV_per_atom": 2, "magnetic_order": "none"}, "notes_on_the_results": {"notes": ["The free electrons' plasma energy is 2.87 eV (3.4 along a, 2.4 along b and 2.7 along c). The plasmon is given for light polarised along a, where the crystal conducts best. That polarisation's ε₁ first rises through zero at 0.73 eV, but with an ε₂ of 16 that is too damped to count as a plasmon. The lowest zero that is sharp, or has little loss, is the plasmon at 13.01 eV.", "For light polarised along a, the ε₂ of the transitions between bands is already over 1 at 0.3 eV, the lowest energy that is looked at, so no onset is given. A clear window, in which it stays under 1 just above the plasmon, is looked for only where the plasmon lies under 5 eV.", "At 633 nm, by axis, ε is 4.2 + 25i along a, −2.4 + 21i along b and 0.45 + 19i along c. Depending on the polarisation, it reflects 55% along a, 57% along b and 53% along c, a contrast of 4 points.", "The absorption of a small sphere of it in water has no strong, clear peak between 0.5 and 5 eV, but rises to 64 μm² per μm³ by 5 eV. The sphere's plasmon needs ε₁ near −3.5 and a small ε₂.", "From 1.62 eV to 3.65 eV, ε₁ is negative for one polarisation and positive for another, and that is the widest of several such stretches. But to count as hyperbolic it has to be larger in size than ε₂ in both, and no such range is 0.05 eV wide. Within that stretch it comes nearest at 2.00 eV, where ε is 4.1 + 24i along a, −2.3 + 20i along b and 1.1 + 18i along c."]}, "run_times": {"this_property": ["r²SCAN single point with independent-particle optics (9 atoms, 324 k-points, 174 bands, k·p interpolation between the k-points): 4.3 min on 4 vCPUs (AMD EPYC)."]}}